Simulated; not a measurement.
{"formula": "TaIBr3", "space_group": "Immm", "property": "refractive index and optical absorption", "method": {"name": "r²SCAN+rVV10 by independent particles, moved to HSE06's gap, without excitons, local fields, phonons or spin–orbit coupling", "program": "dft", "known_error": "In our tests on 54 crystals with direct gaps over 1.2 eV, it missed the refractive index measured below the gap by 3% on average, while Abbe numbers were about a quarter too high, and absorption near the edge was often only half the measured."}, "notes": ["Local fields would lower the index and the absorption most for light polarised perpendicular to its chains. If p, d or f levels of I form a band edge, spin–orbit coupling mixes them, which can brighten a weak or forbidden transition, though not one that parity forbids, and can shrink the spread between polarisations.", "The onsets share the error of HSE06's gap. We have no test on such crystals, and in our tests on other compounds of early transition metals HSE06 was usually wider than the measured gap, mostly an edge of absorption, by 0.4 to 1.0 eV.", "Coordinates of k are in the reciprocal axes of the conventional cell.", "The remaining notes are on the crystal's structure and ground state.", "The gap of a halide in r²SCAN+rVV10 is typically 25 to 35% too narrow, by our tests."], "caution": "Some of these results are doubtful; see the notes after them.", "structure": {"cell": {"a": 7.353, "b": 8.528, "c": 9.863}, "sites": [["Ta", "4e", 0.293, 0, 0], ["I", "4i", 0, 0, 0.1967], ["Br", "4j", 0.5, 0, 0.2099], ["Br", "8n", 0.2586, 0.2872, 0]], "relaxed_in": "r²SCAN+rVV10", "starting_structure": "a calculated one, made by putting other elements into a structure from the Materials Project or the Crystallography Open Database and relaxing it with the learned potential PET-OMat"}, "values": {"refractive_index_at_long_wavelengths": 2.4, "electronic_permittivity": 5.75, "refractive_index_at_589_nm": 2.66, "refractive_index_at_589_nm_by_polarisation": {"along a": 2.78, "along b": 2.76, "along c": 2.41}, "birefringence_at_long_wavelengths": 0.27, "birefringence_at_589_nm": 0.374, "abbe_number": null, "onset_of_direct_absorption_at_1_per_μm_eV": 1.92, "onset_above_band_gap_eV": 0.07, "onset_of_direct_absorption_at_10_per_μm_eV": 2.6, "direct_absorption_at_589_nm_per_μm": 0.36, "efficiency_of_an_ideal_solar_cell_0.5_μm_thick_by_direct_absorption_percent": 18.1}, "ground_state": {"method": "r²SCAN+rVV10", "program": "dft", "energy_above_hull_meV_per_atom": 7, "magnetic_order": "none"}, "notes_on_the_results": {"notes": ["Every transition is moved up by 0.65 eV, which makes the least direct gap 1.89 eV, as in HSE06. The band gap in HSE06 is 1.86 eV, and without phonons nothing is absorbed between the two.", "The transition across r²SCAN+rVV10's least direct gap, at a point near k = (0, 0.17, 0), is weak: its Kane energy 2|p|²/m is 0.04 eV, as a mean over polarisations (0.00 along a, 0.12 along b and 0.00 along c). The first transition at that point whose mean Kane energy is 1 eV or more lies 1.41 eV higher.", "Some polarisation reaches 1 per μm at 1.89 eV, and at 2.37 eV all of them do, a spread of 0.48 eV. By axis, it is first reached at 2.37 eV along a, 1.89 eV along b and 1.94 eV along c. In between, the strongest absorption falls back to 0.42 per μm, at 2.09 eV.", "Up to 9 eV, the mean ε₂, smoothed by 0.1 eV, has peaks of 1.9 at 2.7 eV, 14 at 3.7 eV and 5.5 at 6.6 eV.", "Light of 589 nm lies above the direct gap, so the index there is the real part of a complex one, which we haven't tested and which can change fast with the wavelength. The mean index rises by 0.3468 from 656 to 486 nm, for an Abbe number of 4.8, which doesn't count, since the crystal absorbs at or near those wavelengths.", "Sunlight (AM1.5G) offers 18.0 mA/cm² above the band gap of 1.86 eV, of which a film 500 nm thick on a mirror, with no reflection at its front, absorbs 12.7. With only the radiative loss of a perfect absorber with that gap, a film's efficiency would be 18.1%.", "Spin–orbit coupling, which is left out, narrows the least direct gap by 0.10 eV, and may move the onsets by as much."]}, "run_times": {"this_property": ["HSE06 single point with band energies (10 atoms, 4×4×4 k-mesh, bands at 2 k-points): 34 s on 16 vCPUs (Intel Xeon).", "r²SCAN+rVV10 single point with independent-particle optics (10 atoms, 72 k-points, 36-point k-mesh for the optics, 116 bands, k·p interpolation between the k-points): 41 s on 4 vCPUs (Intel Xeon).", "r²SCAN+rVV10 single point with independent-particle optics (10 atoms, 72 k-points, 1 k-point for the optics, 27 empty bands): 22 s on 4 vCPUs (Intel Xeon).", "Together these used 13 vCPU-minutes."]}}